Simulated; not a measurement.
{"property": "core-level binding energies and their shifts (XPS)", "surface": "Si(100)-(2×1), with one F on each dimer atom", "species": "C4F6 (hexafluorobutadiene), after a reaction on the surface. It is split into C4F5 (bonded to the surface's Si) and F (bonded to the surface's Si). Within the adsorbate 1 C–F bond opened. Within the slab 1 Si–Si bond opened.", "structure_from": "r²SCAN+rVV10 in our DFT code relaxed it, after a search with a learned potential. That search was for the whole adsorbate and met this product on the way, so other products may lie lower, and the barrier to it wasn't calculated. In that functional it lies at -3.00 eV from the clean slab and the free adsorbate.", "series": ["Core levels of the products of the adsorption of the fluorocarbons on Si(100)-(2×1), with one F on each dimer atom, changing the carbon frame", "Core levels of the products of the adsorption of C4F6 on Si(100), changing how the surface is ended"], "slab": "The slab was cut from the bulk crystal, with 7 atomic layers and an H-capped back. The lowest 2 layers and their H are held. Here its cell has 56 Si, 16 H, 14 F and 4 C in all, on 1.18 nm², which makes 0.85 of the added species per nm².", "definition": "A binding energy is the energy that takes one electron out of that atom's core shell, with the other electrons relaxed and the nuclei held, as in the main line of an X-ray photoelectron spectrum (XPS). It counts from the clean face's vacuum level, with the substrate's own lines held where they are on the clean face, as spectra are aligned in practice. A measured spectrum counts from the sample's Fermi level, and so lies several eV lower, so it's the distances between the lines here, the substrate's included, that compare with one. A shift is this line less the other, so that a positive one is a higher binding energy. Its initial-state part is the change in the depth of the shell's Kohn–Sham level without a hole, and its final-state part is the rest, which is negative where the hole is better screened. Satellites, multiplets and vibrations are left out.", "method": "Plane-wave PAW DFT in VASP 6.6.1, in r²SCAN, HSE06 and PBEsol, all on that one structure, with a cutoff of 450 eV, real-space projectors, Gaussian smearing of 0.05 eV, a shifted 2×2 mesh, and the Coulomb kernel cut off across the vacuum. The PAW files are Si_GW, H, F and C. Each energy is the difference of two self-consistent total energies, with and without the hole (ΔSCF). The hole is spherical and has no spin, and the rest of the core is frozen. The runs have no spin. The electron leaves the slab. Our own classical correction turns the thin slab, with a hole in every cell, into a thick solid with one hole. It treats the hole as a charge in a layered dielectric (after Komsa and Pasquarello, Phys. Rev. Lett. 110, 095505, 2013), whose permittivity is the slab's own answer to a field in r²SCAN. With a hole the bands' fillings are held, with few or no empty bands, so VASP's warnings of too few bands and of their order are expected. The energy is minimised until a step gains under 3 meV, or for at most 16 steps (twice, if those still gain over 30), in PBEsol from the ground state's orbitals, and then in each other functional from the last one's. That aims at the state which grows out of the ground state, though where the hole pulls an empty level down, electrons can drift into it. HSE06 took one point of that mesh, plus r²SCAN's change from there to the whole mesh. Charges are Bader's, from critic2, and count the hole's own. They're only a rough guide to a shift, since a hole makes its atom's basin swell, and the border between two atoms of one element moves easily. So a species' gain of Bader electrons overstates what the hole draws from the slab, most of all where its atom is bonded to the surface. A bond here is a distance within about 0.4 Å of the sum of two covalent radii.", "scale": "The calculation gives only differences, so each functional is made to match one measured line of each element, which no shift depends on: F 1s at 694.31 eV in HF gas (as given by Beach, 1985); C 1s at 290.84 eV in CH4 gas (as given by Wang and Chong, 2025); Si 2p3/2 at 107.1 eV in SiH4 gas (our estimate from the 107.3 eV that Ozaki et al., 2016 give for Si 2p, which we take for the doublet's centre).", "known_errors": "Our lab check was on bare and ended faces of Si, Ge, diamond and SiC, small organic molecules on Si and Ge, and bare III–V faces. r²SCAN missed 31 measured shifts between two lines of one element in one sample by 0.12 eV on average, or 25% of their mean size (HSE06 by 0.12 eV and PBEsol by 0.14 eV), and by 0.6 at most, and had the right sign in 24 of the 25 of 0.2 eV or more. It missed 6 distances between lines of unlike elements by 0.17 eV on average, or 0.06% (HSE06 by 0.16 eV and PBEsol by 0.24 eV), and by 0.3 at most. In a change of those from one species or surface to another it missed by 0.23 eV, or 25% of the changes' mean size. That met our own marks. It had no case like this one, with such a species on this sort of substrate, so these values' errors may be larger. On the molecules by which we chose the PAW files, r²SCAN's shifts differed on average from those of all-electron PySCF, whose whole core relaxes, by 0.03 eV for F (3%; 8 molecules; 0.01 eV in the final-state part alone), 0.05 eV for C (1%; 10 molecules; 0.03 eV in the final-state part alone) and 0.18 eV for Si (7%; 6 molecules; 0.11 eV in the final-state part alone). In tests on a few insulators and semiconductors, a line moved by 0.03 eV on average and 0.16 at most with the holes twice as far apart, at the same coverage (21 holes, in PBEsol); by 0.03 eV on average and 0.10 at most with a thicker slab (9 holes, in PBEsol); by 0.01 eV on average and 0.08 at most with a finer k-mesh (15 holes, in PBEsol); by 0.03 eV on average and 0.13 at most with a cutoff of 600 eV and exact projectors (9 holes, in r²SCAN). No shift of a surface species from a free molecule was checked against measurements, and such a one also has the error of the face's vacuum level. The lines are for this coverage, and include the field of the species in the other cells. In three PBEsol tests outside metals, a quarter of the coverage moved a line by 0.14 to 0.37 eV, or 14 to 27% of the species' change to the vacuum level. A line also depends on its structure: bonds 0.02 Å shorter moved one molecule's Hf 4f by 0.22 eV.", "substrate": {"about": "Its own lines are of a hole on one atom near the clean slab's middle, which is only 6 Å under its outermost atoms, moved by their initial-state shifts to the mean of that element's atoms there.", "binding_energy_eV": {"Si 2p3/2": {"r²SCAN": 105.54, "HSE06": 105.72, "PBEsol": 105.63}}, "standard_deviation_of_those_atoms'_levels_in_r²SCAN_eV": {"Si": 0.11}, "electronic_permittivity_in_the_slab's_middle_in_r²SCAN": 11.3, "change_of_the_vacuum_level_from_the_clean_face's_in_r²SCAN_eV": -0.37}, "lines": [{"line": "F 1s", "atom": "F1", "which_is": "F, bonded to Si of the surface", "atoms_like_it_with_itself": 1, "bond_lengths_ang": {"surface Si": [1.59]}, "height_over_the_clean_face's_outermost_heavy_atom_ang": -0.2, "binding_energy_eV": {"r²SCAN": 692.32, "HSE06": 692.29, "PBEsol": 692.18}, "shifts": [{"from": "free C4F6's F bonded to C (the mean of 4 such atoms, at 694.78 eV in r²SCAN)", "eV": {"r²SCAN": -2.45, "HSE06": -2.54, "PBEsol": -2.57}, "initial-state_part_in_r²SCAN_eV": -0.45, "final-state_part_in_r²SCAN_eV": -2.0}], "in_r²SCAN": {"bader_charge_without_and_with_the_hole_e": [-0.85, -0.05], "species'_gain_of_bader_electrons_with_the_hole": 0.18, "correction_for_the_hole's_images_already_included_eV": 2.61}}, {"line": "C 1s", "atom": "C2", "which_is": "C in C4F5, bonded to 2 C, and to Si of the surface", "atoms_like_it_with_itself": 1, "bond_lengths_ang": {"C": [1.34, 1.45], "surface Si": [1.86]}, "height_over_the_clean_face's_outermost_heavy_atom_ang": 0.4, "binding_energy_eV": {"r²SCAN": 290.77, "HSE06": 290.91, "PBEsol": 290.78}, "shifts": [{"from": "free C4F6's C bonded to 2 C and F", "eV": {"r²SCAN": -3.39, "HSE06": -3.42, "PBEsol": -3.31}, "initial-state_part_in_r²SCAN_eV": -1.24, "final-state_part_in_r²SCAN_eV": -2.15}], "in_r²SCAN": {"bader_charge_without_and_with_the_hole_e": [-0.25, -1.41], "species'_gain_of_bader_electrons_with_the_hole": 0.27, "correction_for_the_hole's_images_already_included_eV": 2.86}}, {"line": "F 1s", "atom": "F3", "which_is": "F in C4F5, bonded to C", "atoms_like_it_with_itself": 1, "bond_lengths_ang": {"C": [1.35]}, "height_over_the_clean_face's_outermost_heavy_atom_ang": 0.9, "binding_energy_eV": {"r²SCAN": 692.84, "HSE06": 692.86, "PBEsol": 692.79}, "shifts": [{"from": "free C4F6's F bonded to C (the mean of 2 such atoms, at 693.71 eV in r²SCAN)", "eV": {"r²SCAN": -0.88, "HSE06": -0.91, "PBEsol": -0.91}, "initial-state_part_in_r²SCAN_eV": 0.53, "final-state_part_in_r²SCAN_eV": -1.41}], "in_r²SCAN": {"bader_charge_without_and_with_the_hole_e": [-0.65, 0.06], "species'_gain_of_bader_electrons_with_the_hole": 0.13, "correction_for_the_hole's_images_already_included_eV": 3.0}}, {"line": "F 1s", "atom": "F4", "which_is": "F in C4F5, bonded to C", "atoms_like_it_with_itself": 4, "bond_lengths_ang": {"C": [1.31]}, "height_over_the_clean_face's_outermost_heavy_atom_ang": 2.3, "binding_energy_eV": {"r²SCAN": 693.92, "HSE06": 693.93, "PBEsol": 693.86}, "shifts": [{"from": "free C4F6's F bonded to C (the mean of 4 such atoms, at 694.78 eV in r²SCAN)", "eV": {"r²SCAN": -0.86, "HSE06": -0.9, "PBEsol": -0.9}, "initial-state_part_in_r²SCAN_eV": 0.37, "final-state_part_in_r²SCAN_eV": -1.23}], "in_r²SCAN": {"bader_charge_without_and_with_the_hole_e": [-0.65, 0.07], "species'_gain_of_bader_electrons_with_the_hole": 0.15, "range_of_the_like_atoms'_initial-state_shifts_from_this_one_eV": [-0.09, 0.61], "correction_for_the_hole's_images_already_included_eV": 3.19}}, {"line": "C 1s", "atom": "C5", "which_is": "C in C4F5, bonded to 2 F and C", "atoms_like_it_with_itself": 1, "bond_lengths_ang": {"F": [1.31, 1.31], "C": [1.33]}, "height_over_the_clean_face's_outermost_heavy_atom_ang": 2.0, "binding_energy_eV": {"r²SCAN": 294.87, "HSE06": 295.02, "PBEsol": 294.73}, "shifts": [{"from": "free C4F6's C bonded to 2 F and C", "eV": {"r²SCAN": -1.23, "HSE06": -1.24, "PBEsol": -1.24}, "initial-state_part_in_r²SCAN_eV": 0.31, "final-state_part_in_r²SCAN_eV": -1.54}], "in_r²SCAN": {"bader_charge_without_and_with_the_hole_e": [1.2, 0.28], "species'_gain_of_bader_electrons_with_the_hole": 0.18, "correction_for_the_hole's_images_already_included_eV": 3.05}}, {"line": "C 1s", "atom": "C6", "which_is": "C in C4F5, bonded to 2 F and C", "atoms_like_it_with_itself": 1, "bond_lengths_ang": {"F": [1.3, 1.31], "C": [1.34]}, "height_over_the_clean_face's_outermost_heavy_atom_ang": 1.1, "doubt": "Its energy was slow to settle, probably as electrons drifted into a level that the hole pulls down. So every functional's value may include some or all of that transfer, and a measured line may be split, or lie higher. ", "binding_energy_eV": {"r²SCAN": 295.22, "HSE06": 295.43, "PBEsol": 295.05}, "shifts": [{"from": "free C4F6's C bonded to 2 F and C", "eV": {"r²SCAN": -0.87, "HSE06": -0.84, "PBEsol": -0.91}, "initial-state_part_in_r²SCAN_eV": 1.16, "final-state_part_in_r²SCAN_eV": -2.03}], "in_r²SCAN": {"bader_charge_without_and_with_the_hole_e": [1.01, 0.29], "species'_gain_of_bader_electrons_with_the_hole": 0.25, "correction_for_the_hole's_images_already_included_eV": 2.93}}, {"line": "C 1s", "atom": "C7", "which_is": "C in C4F5, bonded to 2 C and F", "atoms_like_it_with_itself": 1, "bond_lengths_ang": {"C": [1.33, 1.45], "F": [1.35]}, "height_over_the_clean_face's_outermost_heavy_atom_ang": 1.2, "binding_energy_eV": {"r²SCAN": 293.17, "HSE06": 293.31, "PBEsol": 293.09}, "shifts": [{"from": "free C4F6's C bonded to 2 C and F", "eV": {"r²SCAN": -1.0, "HSE06": -1.02, "PBEsol": -1.01}, "initial-state_part_in_r²SCAN_eV": 0.54, "final-state_part_in_r²SCAN_eV": -1.54}], "in_r²SCAN": {"bader_charge_without_and_with_the_hole_e": [0.65, -0.52], "species'_gain_of_bader_electrons_with_the_hole": 0.18, "correction_for_the_hole's_images_already_included_eV": 3.05}}, {"line": "Si 2p3/2", "atom": "Si8", "which_is": "surface Si bonded to F and 2 Si, and to F of the species", "atoms_like_it_with_itself": 1, "bond_lengths_ang": {"F": [1.6], "Si": [2.33, 2.35], "species F": [1.59]}, "height_over_the_clean_face's_outermost_heavy_atom_ang": -1.5, "binding_energy_eV": {"r²SCAN": 107.84, "HSE06": 108.0, "PBEsol": 107.68}, "shifts": [{"from": "the substrate's own line", "eV": {"r²SCAN": 2.3, "HSE06": 2.28, "PBEsol": 2.05}, "initial-state_part_in_r²SCAN_eV": 1.38, "final-state_part_in_r²SCAN_eV": 0.92}], "in_r²SCAN": {"bader_charge_without_and_with_the_hole_e": [1.43, 0.9], "correction_for_the_hole's_images_already_included_eV": 2.42}}, {"line": "Si 2p3/2", "atom": "Si9", "which_is": "surface Si bonded to F and 2 Si, and to C of the species", "atoms_like_it_with_itself": 1, "bond_lengths_ang": {"F": [1.62], "Si": [2.36, 2.37], "species C": [1.86]}, "height_over_the_clean_face's_outermost_heavy_atom_ang": -1.4, "binding_energy_eV": {"r²SCAN": 107.09, "HSE06": 107.27, "PBEsol": 107.01}, "shifts": [{"from": "the substrate's own line", "eV": {"r²SCAN": 1.55, "HSE06": 1.55, "PBEsol": 1.38}, "initial-state_part_in_r²SCAN_eV": 0.93, "final-state_part_in_r²SCAN_eV": 0.62}], "in_r²SCAN": {"bader_charge_without_and_with_the_hole_e": [1.46, 0.54], "correction_for_the_hole's_images_already_included_eV": 2.53}}], "agreement_of_the_functionals": {"shifts_whose_sign_they_agree_on": 9, "shifts_whose_sign_they_disagree_on": 0, "their_mean_span": "0.09 eV, or 6% of the shifts' mean size"}, "clean_face's_top_atoms'_binding_energies_in_r²SCAN_eV": ["F bonded to Si, 0.0 Å deep: 691.65", "Si bonded to F and 3 Si, 1.5 Å deep: 106.64", "Si bonded to 4 Si, 2.7 Å deep: 105.44"], "structure": {"about": "In Å, with z along the outward normal. The atoms with lines are numbered, and the rest of the species and the slab's nearest atoms follow.", "cell_ang": [[10.872, 0.0, 0.0], [0.0, 10.872, 0.0], [0.0, 0.0, 24.0]], "atoms": ["F1 0.00 0.00 0.00", "C2 1.99 -2.10 0.60", "F3 4.33 -2.19 1.04", "F4 2.12 0.13 2.50", "C5 3.17 -0.59 2.19", "C6 0.82 -2.25 1.23", "C7 3.14 -1.61 1.33", "Si8 -0.71 0.54 -1.32", "Si9 2.27 -2.53 -1.20", "F -0.31 -2.56 0.63", "F 0.61 -2.07 2.50", "F 4.25 -0.20 2.82", "F -1.79 1.58 -0.78", "F 3.39 -3.70 -1.09", "Si 0.82 1.75 -2.59", "Si -1.95 -1.05 -2.53", "Si 0.67 -3.67 -2.51", "Si 3.43 -0.93 -2.49", "F -0.75 -5.13 0.13", "F 4.81 0.62 0.17", "F -3.22 -2.49 0.19", "Si -1.14 -4.62 -1.34", "Si -2.84 -2.88 -1.32", "F 5.06 -5.30 0.19"]}, "run_times": ["the ground state of a slab in VASP, in PBEsol and then r²SCAN, with its answer to a field (90 atoms): 472 s on 16 vCPUs (AMD EPYC).", "the ground state of a slab in VASP, in PBEsol and then r²SCAN and then HSE06 (90 atoms): 667 s on 16 vCPUs (Intel Xeon).", "a core hole of a slab in VASP, in PBEsol and then r²SCAN, 9 runs (90 atoms): 261 to 500 s each on 16 vCPUs (AMD EPYC, Intel Xeon).", "a core hole of a slab in VASP, in PBEsol and then r²SCAN and then HSE06, 9 runs (90 atoms): 398 to 1,003 s each on 16 vCPUs (AMD EPYC, Intel Xeon)."]}